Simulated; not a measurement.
{"formula": "MgNiGe2O6", "space_group": "C2/c", "property": "effective masses", "method": {"name": "r²SCAN+U without spin–orbit coupling or phonons, as the bare bands' conductivity masses, averaged over each edge's carriers at 300 K", "program": "The DFT code and BoltzTraP2 26.3.1"}, "notes": ["A carrier's mass is the harmonic mean over directions.", "The distance to the next band is the least at one k-point, among the states within 0.1 eV of the edge.", "The moments are held in their order, which a real crystal may have lost at 300 K. Another order, even of nearly the same energy, can halve or double a heavy mass.", "Values are capped at 50 mₑ. A heavier mass is only rough, and the interpolation's noise can make it far too light.", "These masses can depend strongly on the U, and with the same U two codes differed by a quarter in one of our tests. Real carriers in such a crystal may hop as small polarons, which are left out.", "The remaining notes are on the crystal's structure and ground state.", "In our tests on oxides of divalent Mn or Ni, the gap in r²SCAN with a U was mostly too narrow, by up to 1.8 eV.", "r²SCAN+U can choose the wrong magnetic order, or give one to a crystal that really has none."], "caution": "Some of these results are doubtful; see the notes after them.", "values": {"electron_mass_mₑ": 0.38, "electron_masses_by_direction_mₑ": {"at 20° from the normal to the bc plane": 0.37, "across that direction": 0.38}, "electron_density_of_states_mass_mₑ": 0.37, "effective_density_of_conduction_states_at_300_K_per_cm3": 5.7e+18, "distance_to_the_next_conduction_band_of_its_spin_eV": 1.14, "hole_mass_mₑ": 4.4, "hole_masses_by_direction_mₑ": {"along c": 1.8, "along b": 8.4, "normal to the bc plane": "over 50"}, "hole_density_of_states_mass_mₑ": 4.7, "effective_density_of_valence_states_at_300_K_per_cm3": 2.5e+20, "distance_to_the_next_valence_band_of_its_spin_eV": 0.06}, "structure": {"cell": {"a": 10.534, "b": 8.825, "c": 5.483, "beta": 113.36}, "sites": [["Mg", "4e", 0, 0.2416, 0.25], ["Ni", "4e", 0, 0.5916, 0.25], ["Ge", "8f", 0.2097, 0.0929, 0.7064], ["O", "8f", 0.1104, 0.4078, 0.1581], ["O", "8f", 0.1179, 0.2585, 0.6551], ["O", "8f", 0.1458, 0.0468, 0.3595]], "relaxed_in": "r²SCAN+U (U = 2.4 eV on Ni)", "starting_structure": "a calculated one from the Alexandria database"}, "ground_state": {"method": "r²SCAN+U", "program": "dft", "energy_above_hull_meV_per_atom": 54, "magnetic_order": "antiferromagnetic"}, "notes_on_the_results": {"notes": ["Holes: 1.84 mₑ along c, 8.43 along b and 79 normal to the bc plane, with a harmonic mean of 4.44. Their density-of-states mass, with all bands and valleys, is 4.69 mₑ. At the edge's own wavevector, the next band of its spin lies 0.26 eV lower. Among the states within 0.1 eV of the edge, that vertical distance falls to about 0.06 eV.", "The magnetic cell is twice as large as the crystal's primitive cell. That folds the bands, so the next band can be the same one, brought from another wavevector.", "The remaining notes are on the crystal's structure and ground state.", "Another structure of this formula, one from the Materials Project in space group C2/c too but with its atoms arranged differently, lies 41 meV per atom below the crystal."], "on_the_method": {"known_error": "We have no test on magnets or on bands as narrow as its holes', whose masses depend strongly on the functional and the U, and whose real carriers often hop as small polarons."}}, "run_times": {"this_property": ["r²SCAN+U single point with band energies, 8 runs (40 atoms, 90 k-points, spin-polarised): from 28 s (bands at 5 k-points) to 3.1 min (bands at 277 k-points) on 16 vCPUs (AMD EPYC), summing to 14 min.", "BoltzTraP2, band interpolation and Boltzmann transport (40 atoms, 14 bands, 420 irreducible k-points): 26 s on 4 vCPUs (AMD EPYC).", "Together these used 3.8 vCPU-hours."]}}